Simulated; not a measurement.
{"formula": "Cu3Si", "space_group": "P6_3/mmc", "property": "Bader charges", "method": {"name": "r²SCAN, with Bader's analysis of the density", "program": "our DFT code", "known_error": "In our tests on over 100 crystals, our DFT code's and VASP's mean charges of an element differed by 0.01 e in the median, and by about 0.3 e at most, in perchlorates, where our DFT code's match a calculation with all the electrons."}, "notes": ["A Bader charge is not an oxidation state: in a salt it's usually smaller, and in an alloy it also counts how the atoms share the space.", "Our own script averages the atoms' charges, and gives any maximum of the density on a bond between two like atoms of a non-metal or metalloid to those atoms.", "Electrons between the atoms, as in an electride, count as an atom's unless the density has a maximum there."], "caution": "The crystal's structure or ground state is in some doubt; see the notes after the results.", "structure": {"cell": {"a": 5.119, "c": 4.103}, "sites": [["Cu", "6h", 0.8323, 0.6646, 0.25], ["Si", "2c", "1/3", "2/3", 0.25]], "relaxed_in": "r²SCAN", "starting_structure": "a calculated one from the Materials Project"}, "values": {"mean_charges_e": {"Cu": -0.01, "Si": 0.02}, "mean_basin_volumes_Å3": {"Cu": 11.1, "Si": 13.3}}, "ground_state": {"method": "r²SCAN", "program": "our DFT code", "energy_above_hull_meV_per_atom": 24, "magnetic_order": "none"}, "notes_on_the_results": {"notes": ["The remaining notes are on the crystal's structure and ground state.", "Another structure of this formula, one built by analogy in space group Pmmn, lies 11 meV per atom below the crystal."]}, "run_times": {"this_property": ["Our DFT code, r²SCAN single point with Bader charges (8 atoms, 1,200 k-points): 18 s on 4 vCPUs (AMD EPYC)."]}}